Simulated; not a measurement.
{"formula": "MnFeIr2", "space_group": "P4/mmm", "property": "orbital make-up of the electronic states", "method": {"name": "r²SCAN, with Löwdin's projections of the states", "program": "our DFT code", "known_error": "In our tests on 61 crystals, our DFT code and VASP agreed within 0.05 eV on a centre and 1 point on a share nine times in ten, but another choice of orbitals often changes a share by 10 to 60% of itself, and typically moves a centre by 0.1 eV, or by 0.3 for an early metal's d and 0.7 for a metal's p."}, "notes": ["Our DFT code projects the states on free atoms' orbitals, made orthogonal by Löwdin's method, and our own script averages over energy, so counts and shares are approximate.", "A shell's centre is the mean energy of the middle 80% of its filled states, over all its element's atoms, and its marks are the means around their 10% and 90% points. Its count includes its share of the bonds, so a formally empty shell has one too.", "Energies are from the Fermi level, and states are counted down to −12 eV. A shell may have gaps between its marks, so its centre is a mean and needn't be a level. Weight in a distant band can pull a mark far out, and the centre too.", "Densities of states are of both spins, and are converged to about 5%, except beside narrow peaks and in dips. Those at the Fermi level are averaged over about 0.1 eV, so beside a steep edge they take in its tail.", "The rest of the states lies in shells that aren't named, such as most elements' outer s, or in no orbital, as between the atoms. Most metals' empty p shells aren't projected on, so their neighbours' counts and shares take in part of that weight.", "These states are calculated without spin–orbit coupling, which would split Ir 5d.", "The remaining notes are on the crystal's structure and ground state.", "r²SCAN puts the magnetic metals Cr, Fe and Co too low in energy beside many of their compounds, so one that has been made can seem unstable, most of all where that element is among its competing phases.", "r²SCAN can give a metal moments that are too large, or that the real one lacks, and can choose the wrong order."], "values": {"filled_shells": {"Mn 3d": {"electrons_per_atom": 5.5, "centre_eV": -3.38, "lower_mark_eV": -5.6, "upper_mark_eV": -1.4}, "Fe 3d": {"electrons_per_atom": 6.4, "centre_eV": -3.89, "lower_mark_eV": -5.8, "upper_mark_eV": -1.3}, "Ir 5d": {"electrons_per_atom": 8.1, "centre_eV": -3.42, "lower_mark_eV": -5.9, "upper_mark_eV": -1.0}}, "states_at_the_fermi_level_per_eV_per_atom": 0.43, "mean_states_per_eV_per_atom_in_ranges_from_the_fermi_level": {"−1.5 to 0 eV": 0.79, "−0.3 to 0 eV": 0.52, "0 to 0.3 eV": 0.52, "0 to 1.5 eV": 0.98}, "shares_at_the_fermi_level_percent": {"Ir 5d": 52, "Fe 3d": 25, "Mn 3d": 15, "the rest": 9}, "states_at_the_fermi_level_per_eV_per_atom_of_its_element": {"Mn 3d": 0.25, "Fe 3d": 0.42, "Ir 5d": 0.44}}, "structure": {"cell": {"a": 3.908, "c": 3.54}, "sites": [["Mn", "1a", 0, 0, 0], ["Fe", "1c", 0.5, 0.5, 0], ["Ir", "2e", 0, 0.5, 0.5]], "relaxed_in": "r²SCAN", "starting_structure": "a calculated one from the Alexandria database"}, "ground_state": {"method": "r²SCAN", "program": "our DFT code", "energy_above_hull_meV_per_atom": 43, "magnetic_order": "ferrimagnetic"}, "notes_on_the_results": {"notes": ["Within 1.5 eV of the Fermi level the density of states, per eV and atom and averaged over about 0.1 eV, is highest (1.55) at +1.00 eV. Within 1.5 eV of the Fermi level it is lowest (0.43) at −0.05 eV."]}, "run_times": {"this_property": ["Our DFT code, r²SCAN single point with density of states (4 atoms, 810 k-points, 5,491-point k-mesh for the density of states, spin-polarised): 50 s on 4 vCPUs (AMD EPYC)."]}}